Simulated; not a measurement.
{"formula": "Ba2Ag3Au4In", "space_group": "P-4m2", "property": "plasma frequency and Fermi velocity", "method": {"name": "r²SCAN", "program": "The DFT code and BoltzTraP2 26.3.1", "known_error": "In our tests on 28 metals, its plasma frequencies missed the measured ones by 13% in the median and were mostly too high, most of all in the magnets Fe and FeSn, at 1.7 and 2.6 times the measured."}, "notes": ["BoltzTraP2 interpolated the bands from 216 irreducible k-points. The sums over the Fermi surface are at 300 K, without spin–orbit coupling. The plasma frequency is Drude's, unscreened. All electrons are taken to have one mean free path λ, which isn't calculated. Correlations that make electrons heavier are left out."], "structure": {"cell": {"a": 4.781, "c": 11.05}, "sites": [["Ba", "2g", 0, 0.5, 0.2654], ["Ag", "1a", 0, 0, 0], ["Ag", "2g", 0, 0.5, 0.6258], ["Au", "1c", 0.5, 0.5, 0.5], ["Au", "1d", 0, 0, 0.5], ["Au", "2g", 0, 0.5, 0.8703], ["In", "1b", 0.5, 0.5, 0]], "relaxed_in": "r²SCAN", "starting_structure": "a calculated one from the Alexandria database"}, "values": {"plasma_frequency_eV": 4.15, "rms_fermi_velocity_1e5_m_per_s": 7.35, "resistivity_times_mean_free_path_1e-16_ohm_m2": 21.7, "lowest_plasma_frequency_eV": 2.75, "highest_plasma_frequency_eV": 4.69, "resistivity_times_mean_free_path_along_best_axis_1e-16_ohm_m2": 17.3, "resistivity_times_mean_free_path_along_worst_axis_1e-16_ohm_m2": 44.8}, "ground_state": {"method": "r²SCAN", "program": "dft", "energy_above_hull_meV_per_atom": 82, "magnetic_order": "none"}, "notes_on_the_results": {"notes": ["The plasma frequency is 4.69 eV in the ab plane and 2.75 along c, with a root mean square of 4.15. On their own k-mesh, these sums have 0.31 states per eV and atom at the Fermi level.", "The resistivity times λ is 17.3 × 10⁻¹⁶ Ω m² in the ab plane and 44.8 along c, with a harmonic mean of 21.7."]}, "run_times": {"this_property": ["r²SCAN single point with band energies (10 atoms, 192 k-points, bands at 40 k-points): 44 s on 4 vCPUs (Intel Xeon).", "r²SCAN single point with band energies, 4 runs (10 atoms, 192 k-points): from 16 s (bands at 92 k-points) to 34 s (bands at 320 k-points) on 16 vCPUs (AMD EPYC), summing to 1.7 min.", "BoltzTraP2, band interpolation and Boltzmann transport, 3 runs (10 atoms, 7 bands): from 6 s (40 irreducible k-points) to 6 s (216 irreducible k-points) on 4 vCPUs (AMD EPYC), summing to 18 s.", "Together these used 31 vCPU-minutes."]}}